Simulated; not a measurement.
{"formula": "YCuTe2", "space_group": "P3m1", "property": "point defect", "of": {"defect": "Ho on Y's site"}, "method": {"name": "HSE06 supercell at one k-point, with the atoms held where r²SCAN+rVV10 left them after a search in PBEsol, and corrected for its size, with the 4f electrons of Ho held in the core, as many as Ho³⁺ has", "program": "VASP 6.6.1, with our DFT code for the band gap and the permittivities, and pydefect 0.10.1 for the correction", "known_error": "This sort of defect wasn't checked systematically, but donors' levels deeper than 0.1 eV were 0.3 eV from measured ones on average, and anion vacancies' 0.5 eV; any level at which the 4f shell of Ho gains or loses an electron is missing, and so is any charge that needs one."}, "notes": ["Charges from +2 to −2 were calculated, in a supercell of 48 atoms whose images lie 11.0 Å apart. There, at one mean-value k-point, away from Γ, VASP relaxed 15 defect structures with PBEsol, and then, with r²SCAN+rVV10, the best at each charge that the defect held. A relaxation stops, often at its first step in the second functional, once it is predicted to gain under 4 meV more in the first or 8 meV in the second, and that gain is counted. One that runs out of steps may have up to 50 meV left. The size correction (after Kumagai and Oba) uses a static permittivity of 13.5 to 18.2 by axis.", "The 4f electrons of Ho are held in the core, so any band edge, level or trapping that they would bring is left out.", "An electron that might trap itself beside it wasn't sought. Only the nearest neighbours are listed, so longer bonds may be left out.", "The remaining notes are on the crystal's structure and ground state.", "r²SCAN+rVV10 puts Cu's and Ag's filled d levels too high, so such a compound's gap is typically 0.6 to 1.1 eV too narrow, and can close.", "With spin–orbit coupling a gap in r²SCAN+rVV10 is usually too narrow, so it needn't be nearer the real one than the gap without."], "caution": "The crystal's structure or ground state is in some doubt; see the notes after the results.", "values": {"host_band_gap_eV": 1.13, "stable_charges": [0], "transition_levels": []}, "structure": {"cell": {"a": 4.323, "c": 6.856}, "sites": [["Y", "1a", 0, 0, 0], ["Cu", "1b", "1/3", "2/3", 0.3732], ["Te", "1b", "1/3", "2/3", 0.7523], ["Te", "1c", "2/3", "1/3", 0.2771]], "relaxed_in": "r²SCAN+rVV10", "starting_structure": "a calculated one from the Open Quantum Materials Database"}, "ground_state": {"method": "r²SCAN+rVV10", "program": "our DFT code", "energy_above_hull_meV_per_atom": 29, "magnetic_order": "none"}, "notes_on_the_results": {"notes": ["VASP then ran HSE06 on one of the defect's structures and on the perfect cell, with the atoms held. Those are the states that were stable in r²SCAN or might become so, and the hybrid hasn't tested any other charge. The valence-band top is the perfect cell's highest level, moved by r²SCAN's step from its k-point to the true top, and the gap of 1.1 eV is HSE06's by our DFT code. These values leave out spin–orbit coupling, which narrows the ground state's gap by 0.23 eV.", "The defect is neutral at every Fermi level, with no level found in the gap. No positive state was found to be stable in the gap. No negative state was found to be stable in the gap.", "Counting from the valence-band top, the study from r²SCAN+rVV10's energies, in the same gap, has no level in the gap.", "At a charge of 0, it has 6 Te at 3.00 to 3.13 Å and 3 Cu at 3.57 Å, where Y had 6 Te at 3.02 to 3.14 Å and 3 Cu at 3.57 Å.", "The remaining notes are on the crystal's structure and ground state.", "Another structure of this formula, one from the Materials Project in space group P2/m, lies 7 meV per atom below the crystal."]}, "run_times": {"this_property": ["Our DFT code, r²SCAN single point, 2 runs (4 atoms): 6 s (108 k-points) and 9 s (450 k-points) on 4 vCPUs (AMD EPYC).", "Our DFT code, r²SCAN single point with band energies, 3 runs (4 atoms, 243 k-points): from 10 s (bands at 12 k-points) to 15 s (bands at 142 k-points) on 4 vCPUs (AMD EPYC), summing to 36 s.", "Our DFT code, HSE06 single point with band energies (4 atoms, 196 k-points, bands at 3 k-points): 43 s on 16 vCPUs (AMD EPYC).", "Our DFT code, HSE06 single point (4 atoms, 196 k-points): 27 s on 16 vCPUs (AMD EPYC).", "Our DFT code, r²SCAN single point with band energies (4 atoms, 240 k-points, bands at 4 k-points): 5 s on 4 vCPUs (AMD EPYC).", "Our DFT code, r²SCAN DFPT Γ-point phonons, permittivity and Born charges with their ground state (4 atoms, 196 k-points, 700-point k-mesh for the density and further k-points of its own for the field's response): 81 s on 4 vCPUs (AMD EPYC).", "pydefect, finite-size charge corrections, 12 runs: 2 to 3 s each on 4 vCPUs (Intel Xeon), summing to 25 s.", "Its runs, timed or not, include those on the perfect crystal, and the semilocal search for the defect's structures."]}}